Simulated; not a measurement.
{"formula": "In4GaSn", "space_group": "P4/mmm", "property": "relaxed structure and formation energy", "method": {"name": "r²SCAN", "program": "dft", "known_error": "On alloys and other crystals with few anions or none in our tests, it missed measured formation enthalpies by 0.05 eV per atom and volumes by 1.5% on average. Its competing phases and elements may have used any of our builds. Put on one zero, their energies agreed within 0.13 meV per atom in nine of ten, but about one magnetic run in fifty ended in another state."}, "notes": ["A learned potential took the relaxation's first steps, and DFT finished it. No distortion of lower symmetry was looked for, except any that an order of spins or orbitals brings, so the crystal may be unstable against one.", "The hull is built from a list of measured and predicted phases of these elements, in the same method. Most of those were relaxed by a learned potential and then loosely by DFT, which in a few left the potential's cell as it was.", "The states at the Fermi level are averaged over about 0.1 eV.", "A label such as In1 counts that element's sites, in the structure's order.", "The formation energy is relative to tetragonal In, α-Ga and grey Sn.", "Our list of phases has no other structure of this formula, so none was compared.", "r²SCAN puts grey tin, the reference for Sn, about 0.1 eV per atom too far below white tin, the metal (against the real difference in Mehl et al., arXiv:2010.07168). So a metal's formation energy can be about 0.1 eV too high for each Sn atom, as our fit to measured intermetallics also finds, with a wide scatter. That changes its energy above the hull only where elemental Sn is a competing phase."], "caution": "Some of these results are doubtful; see the notes after them.", "structure": {"cell": {"a": 3.96, "c": 9.655}, "sites": [["In", "2g", 0, 0, 0.3265], ["In", "2h", 0.5, 0.5, 0.1569], ["Ga", "1a", 0, 0, 0], ["Sn", "1d", 0.5, 0.5, 0.5]], "relaxed_in": "r²SCAN", "before_relaxation": {"source": "a calculated one from the Alexandria database", "space_group": "P4/mmm", "cell": {"a": 4.061, "c": 9.531}, "sites": [["In", "2g", 0, 0, 0.3278], ["In", "2h", 0.5, 0.5, 0.1616], ["Ga", "1a", 0, 0, 0], ["Sn", "1d", 0.5, 0.5, 0.5]]}}, "values": {"formation_energy_eV_per_atom": 0.093, "energy_above_hull_meV_per_atom": 105, "cohesive_energy_eV_per_atom": 2.52, "band_gap_eV": 0.0, "states_at_fermi_level_per_eV_per_atom": 0.44, "unenhanced_sommerfeld_coefficient_mJ_per_K2_per_mol_of_atoms": 1.04, "density_g_per_cm3": 7.1, "volume_Å3_per_atom": 25.24, "magnetic_order": "none", "formation_energy_with_spin_orbit_eV_per_atom": 0.093, "band_gap_with_spin_orbit_eV": 0.0, "states_at_fermi_level_with_spin_orbit_per_eV_per_atom": 0.44, "dimensions_of_bonding": 3, "is_polar": false, "nearest_neighbours_Å": {"In–In": 3.03, "In–Ga": 3.15, "In–Sn": 3.26}, "neighbours": {"In1": "1 Ga at 3.15 Å, 5 In (4 at 3.24 and 1 at 3.35 Å) and 4 Sn at 3.26 Å", "In2": "5 In (1 at 3.03 and 4 at 3.24 Å), 4 Ga at 3.18 Å and 1 Sn at 3.31 Å", "Ga": "10 In (2 at 3.15 and 8 at 3.18 Å)", "Sn": "10 In (8 at 3.26 and 2 at 3.31 Å)"}, "shortest_distances_of_other_pairs_Å": {"Ga–Ga": 3.96, "Sn–Sn": 3.96}, "lowest_mixture_of_other_formulas": [{"formula": "In", "space_group": "Cmce", "share_of_atoms": 0.667, "formation_energy_eV_per_atom": -0.019, "lies_below_the_elements_reference": true, "structure_is_by_analogy": true}, {"formula": "Ga", "share_of_atoms": 0.167}, {"formula": "Sn", "share_of_atoms": 0.167}], "energy_above_that_mixture_meV_per_atom": 105}, "notes_on_the_results": {"notes": ["The values with spin–orbit coupling rest on a further run, with no atom moved. All the others leave it out. The coupling's change in the states at the Fermi level is only rough, above all near a band's edge, since its tetrahedra aren't corrected for the bands' curvature.", "In a separate calculation of its elastic constants at 0 K, a strain lowered the structure's energy, so it came out mechanically unstable. These values are for it undistorted.", "No moments survive from a start with parallel spins."]}, "run_times": {"relaxation_and_ground_state": ["The learned potential PET-MAD, first guess at the structure, which DFT may not use (6 atoms): 13 s on 4 vCPUs (AMD EPYC).", "r²SCAN single point, 3 runs (6 atoms): from 6 s (200 k-points, light settings) to 10 s (200 k-points, spin-polarised, light settings) on 4 vCPUs, summing to 23 s.", "r²SCAN relaxation (6 atoms, 256 k-points, 9 steps): 22 s on 4 vCPUs (Intel Xeon).", "r²SCAN relaxation (6 atoms, 588 k-points, 11 steps): 16 s on 16 vCPUs (AMD EPYC).", "r²SCAN single point with band energies (6 atoms, 294 k-points, bands at 156 k-points): 13 s on 4 vCPUs (Intel Xeon).", "r²SCAN single point with density of states (6 atoms, 150 k-points, 1,200-point k-mesh for the density of states): 14 s on 4 vCPUs (Intel Xeon).", "r²SCAN+SOC single point with density of states (6 atoms, 150 k-points, 1,200-point k-mesh for the density of states): 16 s on 16 vCPUs (AMD EPYC).", "Together these used 14 vCPU-minutes."]}}